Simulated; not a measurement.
{"formula": "Y(OH)3", "space_group": "P6_3/m", "property": "point defect", "of": {"defect": "O vacancy"}, "method": {"name": "r²SCAN supercell at one k-point, searched from several starting structures in PBEsol, corrected for its size, and set against HSE06's band edges", "program": "VASP 6.6.1, with our DFT code for the band edges and the permittivity, and pydefect 0.10.1 for the correction", "known_error": "Seven anion vacancies' levels were 0.6 eV from measured ones on average; formation energies were 0.5 eV off for Schottky and Frenkel pairs, nearly all in halides, and a like calculation of neutral oxygen vacancies was 0.8 eV off."}, "notes": ["Charges from +2 to 0 were calculated, in a supercell of 84 atoms whose images lie 9.5 Å apart. There, at one mean-value k-point, away from Γ, VASP relaxed five defect structures with PBEsol, and then, with r²SCAN, the best at each charge that the defect held. A relaxation stops, often at its first step in the second functional, once it is predicted to gain under 4 meV more in the first or 8 meV in the second, and that gain is counted. One that runs out of steps may have up to 50 meV left. The size correction (after Kumagai and Oba) uses a static permittivity of 7 to 43 by axis.", "The remaining notes are on the crystal's structure and ground state.", "The gap in r²SCAN is typically 20 to 30% too narrow, by our tests."], "caution": "Some of these results are doubtful; see the notes after them.", "values": {"host_band_gap_eV": 5.55, "stable_charges": [2, 0], "further_charges_may_be_stable": true, "transition_levels": [{"charges": "+2/0", "above_valence_band_eV": 2.87, "below_conduction_band_eV": 2.68}], "formation_energy_with_fermi_level_at_valence_band_top_eV": {"+2": -3.53, "0": 2.21}, "formation_energy_with_fermi_level_in_mid_gap_eV": 2.02, "growth_for_these_energies": {"favours_the_defect": "most", "chemical_potentials_from_elements_at_0_K_eV": {"O": -1.85}, "in_equilibrium_with": ["H₂ gas at 1000 K and 1 bar", "solid YO(OH) from the Materials Project"]}, "opposite_growth": {"chemical_potentials_from_elements_at_0_K_eV": {"O": -1.1}, "in_equilibrium_with": ["O₂ gas at 1000 K and 1 bar"], "adds_to_formation_energy_eV": 0.75}}, "structure": {"cell": {"a": 6.28, "c": 3.532}, "sites": [["Y", "2c", "1/3", "2/3", 0.25], ["O", "6h", 0.396, 0.0846, 0.25], ["H", "6h", 0.2767, 0.1381, 0.25]], "relaxed_in": "r²SCAN", "starting_structure": "a measured one from the Crystallography Open Database"}, "ground_state": {"method": "r²SCAN", "program": "our DFT code", "energy_above_hull_meV_per_atom": 0, "magnetic_order": "none"}, "notes_on_the_results": {"notes": ["Aligned by the mean electrostatic potential, HSE06's valence-band top lies 0.82 eV below r²SCAN's, and its conduction-band bottom 0.39 eV above r²SCAN's, whose gap is 4.35 eV with the supercell's settings. Unless it is said below, a deep level stays put while those edges move, so its depth changes by that edge's shift.", "The level (+2/0) takes more than one electron at once (negative U), and there the charge +1 lies 1.66 eV higher.", "At a charge of +2, one O atom nearby moves 1.4 Å, to lie between two empty sites, and then has 2 H at 0.97 to 1.03 Å. At a charge of 0, one H atom nearby moves 1.0 Å, into the empty site, and then has 3 H at 2.27 to 2.72 Å, 3 Y at 2.38 to 2.46 Å and 2 O at 2.65 Å.", "No run was made at a negative charge, since the search stops where PBEsol shows no level of the defect's own for more electrons, so such a state isn't ruled out.", "With the Fermi level at the valence-band top, the formation energy is 0.99 eV at a charge of +1. By these runs that charge is never stable.", "H₂ and O₂ are taken as no richer than at 1000 K and 1 bar, and all else is at 0 K. With the Fermi level less than 1.77 eV above the valence-band top its energy is below zero, so it would form until it had pushed the Fermi level back.", "At a charge of 0 it has in effect become H on O's site beside a vacancy of H. No barrier to that change was calculated, so a plain vacancy may persist, with other levels. Only the nearest neighbours are listed, so longer bonds may be left out. HSE06 often makes so wide a gap too narrow, by a few tenths of an eV or, in the widest, by over 2 eV, so levels may lie further from one edge or both than is given, and one just inside the true gap may be missed. The edges' error also passes into the formation energies of charged states, and of those with a shallow or localised carrier.", "The remaining notes are on the crystal's structure and ground state.", "Learned potentials relaxed some other structures of this formula and put them higher, and DFT didn't calculate them, so one may still be lower."]}, "run_times": {"this_property": ["Our DFT code, r²SCAN single point (14 atoms, 112 k-points): 4 s on 4 vCPUs (Intel Xeon).", "Our DFT code, HSE06 single point (14 atoms, 54 k-points): 5 s on 16 vCPUs (Intel Xeon).", "Our DFT code, r²SCAN single point with band energies (14 atoms, 200 k-points, bands at 4 k-points): 6 s on 4 vCPUs (Intel Xeon).", "Our DFT code, r²SCAN DFPT Γ-point phonons, permittivity and Born charges with their ground state (14 atoms, 112 k-points, further k-points of its own for the field's response): 14 s on 16 vCPUs (AMD EPYC).", "pydefect, finite-size charge corrections, 7 runs: 2 to 3 s each on 4 vCPUs (AMD EPYC), summing to 18 s.", "Its runs, timed or not, include those on the perfect crystal, and any on an element, but not those behind its hull of competing phases."]}}